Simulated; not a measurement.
{"property": "hyperfine couplings of a paramagnetic defect, as ESR and ENDOR would see them", "host": "wurtzite GaN", "formula": "GaN", "defect": "As on a site of N next to Be on a site of Ga", "symbol": "As_N–Be_Ga", "charge": 0, "spin_S": "1/2", "method": "Every coupling is calculated by DFT, and not measured, in the plane-wave PAW program VASP 6.6.1 (a patched build), with the tensors as in Szász, Hornos, Marsman and Gali (Phys. Rev. B 88, 075202). Each is under its method's name: the screened hybrid HSE06; DD-PBE0, an unscreened hybrid with a share of 1/ε∞ = 0.184 of exact exchange (with ε∞ from r²SCAN in our DFT code); the meta-GGA r²SCAN; or the GGA PBEsol. With less exact exchange a trapped carrier tends to spread further. The cell has 156 sites, on r²SCAN's lattice from our DFT code, with the Γ point alone, a cutoff of 405 eV and the PAW files As_GW, Be_sv, Ga_d_GW and N. The starting structure and the spin came from an earlier search over sites, shapes and spins, in r²SCAN and HSE06 in our DFT code. HSE06 relaxed it at that spin, aiming at forces under 0.05 eV/Å. Each method was then made self-consistent at that one structure and spin, from HSE06's orbitals. To show the one k-point's error, which is probably smaller in the hybrids, PBEsol was also run on a 2×2×2 Monkhorst–Pack mesh. The contact term includes VASP's perturbative term for the core's polarisation at N, which VASP finds with a GGA's potential in every method. It leaves out the frozen core's polarisation at As and Ga. The calculation is scalar-relativistic, with no spin–orbit coupling, and so has no g shift and no orbital term. It has no vibrations either. Nuclear spins, moments and abundances are from EasySpin's table, after Stone (IAEA INDC(NDS)-0658 and 0650).", "lab_check": "For nuclei other than transition-metal guests' own, the method passed its check against 73 measured couplings of 45 centres: HSE06's median error in a coupling's size was 7%, with 65 within 30%. DD-PBE0's was 7%, r²SCAN's 10% and PBEsol's 19%. HSE06's median error in 16 measured quadrupole couplings' sizes was 8%, and 58 of 71 centres had the point group of their source's model. Signs weren't checked, and many of the measured values were read from abstracts or from others' tables. Another 8 measured centres have no finished calculation.", "known_error": "In tests in HSE06 on a few centres, the largest coupling of the atom with the most spin changed by up to 7% in a cell twice as large (5 centres, in SiC, AlN, Si₃N₄ and HfO₂), by up to 3% with a higher cutoff and finer grids (9 centres), and by under 1% when relaxed further (10). In the first two of those tests, weaker couplings changed by up to 11% and 6%. All of those were at the Γ point. For five more centres in smaller cells of InGaZnO₄, In₂O₃ and ZnO, three of them at a mean-value point, the higher cutoff and finer grids changed none by over 4%. In narrower gaps the spin reaches further, and the errors are larger: for Se⁺ in Si, in PBEsol, 512 sites on a mesh changed the nearest Si's coupling by about 20%, and a weaker one by over a factor of two. Each PAW file was tested on a few small radicals or free ions, against all-electron X2C in PySCF in the same functional, with the coupling's operator by our own code. Each isotope below has VASP's error in a for the worst test with s-like spin, and for the worst with pure p or d spin, whose a comes from polarisation alone, where there was such a test. Those errors are percentages of the all-electron HSE06 value, and a positive one lies on the side away from zero. With p or d spin, much of r²SCAN's and PBEsol's difference from HSE06 in a is this error in the core's treatment, so b and the atoms' spins compare the functionals more fairly. The field gradients weren't tested in that way. Quadrupole couplings of B, Zn, Ga, Ge and In may be somewhat off. Searching 61 defects again, with three times the random moves, found a lower state at 7 of their 183 stable charges (4%).", "definitions": "Couplings are for H = S·A·I, with the state's whole spin S, and include the sign of the isotope's magnetic moment. The isotropic part a is the contact term. The axial part b is half of the dipolar principal value of largest size, so an axial tensor has a + 2b along its axis and a − b across it. At g = 2, 28.0 MHz splits a line by 1 mT. Vzz is the electric field gradient's principal value of largest size, and η is |Vxx − Vyy|/|Vzz|. In the methods other than HSE06, b and Vzz are from the principal values whose axes lie nearest to HSE06's. An atom's spin is the net spin, in electrons, of all the space that is nearer to it than to any other atom, so a vacancy's is shared among its neighbours. The parts by angular momentum are those within its PAW sphere, which misses much of a diffuse orbital and can take in some of a neighbour's. Places are in Å from the defect's middle. They and the axes are in the Cartesian frame of the primitive cell below. A small v is a vacancy.", "notes": ["The quadrupole coupling of Be may be somewhat too large, through its PAW file.", "In r²SCAN the a of Be is a little rough. "], "structure_in_HSE06": {"in_words": "One Be lies 0.50 Å from a 4-fold site of Ga, with 3 N at 1.73 Å and 1 As at 2.28 Å. One As lies on a 4-fold site of N, with 1 Be at 2.28 Å and 3 Ga at 2.29 to 2.30 Å. Those two atoms are 2.28 Å apart.", "atoms_as_element_x_y_z_spin": ["Be 0.93 0.53 0.40 0.08", "As -0.93 -0.53 -0.40 0.46", "N 0.57 2.05 -0.36 0.07", "N 2.07 -0.53 -0.36 0.07", "N 0.57 0.33 2.08 0.07", "Ga -2.86 0.46 0.33 0.02", "Ga -1.03 -2.71 0.33 0.02", "Ga -1.04 -0.60 -2.69 0.02"]}, "spin_on_all_atoms_by_element": {"HSE06": {"As": 0.46, "Be": 0.08, "Ga": 0.07, "N": 0.39}, "DD-PBE0": {"As": 0.45, "Be": 0.07, "Ga": 0.08, "N": 0.4}, "r²SCAN": {"As": 0.43, "Be": 0.07, "Ga": 0.07, "N": 0.44}, "PBEsol": {"As": 0.38, "Be": 0.07, "Ga": 0.09, "N": 0.46}, "PBEsol on the mesh": {"As": 0.39, "Be": 0.07, "Ga": 0.09, "N": 0.45}}, "isotopes": {"⁷⁵As": {"I": "3/2", "γ/2π_MHz/T": 7.315, "Q_barn": 0.314, "natural_abundance_percent": 100.0, "tests_on_radicals": {"with s-like spin": {"all_electron_a_in_HSE06_MHz": 1127, "VASP's_error_percent": {"HSE06": 2, "r²SCAN": -3, "PBEsol": 3}}, "with pure p spin": {"all_electron_a_in_HSE06_MHz": -25.0, "VASP's_error_percent": {"HSE06": 43, "r²SCAN": 218, "PBEsol": -30}}, "VASP's_error_in_b_in_HSE06_percent": 1}}, "⁹Be": {"I": "3/2", "γ/2π_MHz/T": -5.983, "Q_barn": 0.0529, "natural_abundance_percent": 100.0, "tests_on_radicals": {"with s-like spin": {"all_electron_a_in_HSE06_MHz": -180, "VASP's_error_percent": {"HSE06": 0, "r²SCAN": -8, "PBEsol": 1}}, "VASP's_error_in_b_in_HSE06_percent": -4}}, "⁶⁹Ga": {"I": "3/2", "γ/2π_MHz/T": 10.248, "Q_barn": 0.171, "natural_abundance_percent": 60.108, "tests_on_radicals": {"with s-like spin": {"all_electron_a_in_HSE06_MHz": 1783, "VASP's_error_percent": {"HSE06": -1, "r²SCAN": -3, "PBEsol": 0}}, "with pure p spin": {"all_electron_a_in_HSE06_MHz": -310, "VASP's_error_percent": {"HSE06": 22, "r²SCAN": 31, "PBEsol": 5}}, "VASP's_error_in_b_in_HSE06_percent": -2}}, "¹⁴N": {"I": "1", "γ/2π_MHz/T": 3.078, "Q_barn": 0.02044, "natural_abundance_percent": 99.632, "tests_on_radicals": {"with s-like spin": {"all_electron_a_in_HSE06_MHz": 127, "VASP's_error_percent": {"HSE06": 2, "r²SCAN": 13, "PBEsol": 5}}, "with pure p spin": {"all_electron_a_in_HSE06_MHz": 26.2, "VASP's_error_percent": {"HSE06": 6, "r²SCAN": 67, "PBEsol": 22}}, "VASP's_error_in_b_in_HSE06_percent": 3}}}, "about_the_shells": "No symmetry was imposed on the runs. The approximate point group has those of the crystal's operations that keep the nearby atoms within 0.07 Å (0.2 Å in a flexible network, if its bonds match), and the main spins and their couplings within 15%, in HSE06 or on a mesh if one was run. Spins and tensors are averaged over it, since the supercell and its k-point often have less symmetry than the defect. Where they split like nuclei by more than that, the group found is too low. A shell is the nuclei of one element that lie about as far from the defect's middle and whose principal values match within about 5% of the largest, by symmetry or by chance. Its values are their mean, and its place, neighbours and axis are those of one of them. Only the defect's own atoms, those with the most spin and the most strongly coupled are given, and none that lies nearly as close to the defect's image in the next cell. The values are for one frozen structure, whose spin can be gathered on fewer atoms than ESR finds. A real centre that hops or tunnels between like distortions shows their average, and one on another of the host's sites may differ.", "approximate_point_group": "Cs", "shells": [{"nucleus": "⁷⁵As", "count": 1, "role": "the defect's own and the one with the most spin in HSE06", "place_Å": "-0.93 -0.53 -0.40", "neighbours": "1 Be at 2.28 Å and 3 Ga at 2.29 to 2.30 Å", "spin_on_each_atom": {"HSE06": 0.464, "DD-PBE0": 0.447, "r²SCAN": 0.428, "PBEsol": 0.38, "PBEsol on the mesh": 0.386}, "spin_in_its_sphere_in_HSE06": {"s": 0.014, "p": 0.289}, "isotropic_a_MHz": {"HSE06": 203, "DD-PBE0": 179, "r²SCAN": 179, "PBEsol": 175, "PBEsol on the mesh": 176}, "axial_b_MHz": {"HSE06": 197, "DD-PBE0": 190, "r²SCAN": 183, "PBEsol": 161, "PBEsol on the mesh": 164}, "principal_values_in_HSE06_MHz": [597, 6.18, 5.87], "axis_of_b_in_HSE06": "0.82 0.47 0.32", "quadrupole_coupling_eQVzz/h_MHz": {"HSE06": 214, "DD-PBE0": 205, "r²SCAN": 187, "PBEsol": 166, "PBEsol on the mesh": 169}, "η_in_HSE06": 0.03}, {"nucleus": "⁹Be", "count": 1, "role": "the defect's own", "place_Å": "0.93 0.53 0.40", "from_the_nearest_atom_with_the_most_spin_Å": 2.28, "neighbours": "3 N at 1.73 Å and 1 As at 2.28 Å", "spin_on_each_atom": {"HSE06": 0.077, "DD-PBE0": 0.075, "r²SCAN": 0.067, "PBEsol": 0.067, "PBEsol on the mesh": 0.068}, "spin_in_its_sphere_in_HSE06": {"s": -0.002, "p": 0.022}, "isotropic_a_MHz": {"HSE06": 3.13, "DD-PBE0": 2.69, "r²SCAN": 3.69, "PBEsol": 1.33, "PBEsol on the mesh": 1.36}, "axial_b_MHz": {"HSE06": -1.57, "DD-PBE0": -1.51, "r²SCAN": -1.38, "PBEsol": -1.23, "PBEsol on the mesh": -1.26}, "principal_values_in_HSE06_MHz": [4.72, 4.69, -0.01], "axis_of_b_in_HSE06": "0.82 0.47 0.34", "quadrupole_coupling_eQVzz/h_MHz": {"HSE06": 1.62, "DD-PBE0": 1.59, "r²SCAN": 1.51, "PBEsol": 1.46, "PBEsol on the mesh": 1.46}, "η_in_HSE06": 0.0}, {"nucleus": "⁶⁹Ga", "count": 1, "place_Å": "-1.04 -0.60 -2.69", "from_the_nearest_atom_with_the_most_spin_Å": 2.3, "neighbours": "3 N at 1.92 to 1.93 Å and 1 As at 2.30 Å", "spin_on_each_atom": {"HSE06": 0.016, "DD-PBE0": 0.016, "r²SCAN": 0.013, "PBEsol": 0.016, "PBEsol on the mesh": 0.016}, "spin_in_its_sphere_in_HSE06": {"s": -0.002, "p": 0.003, "d": 0.005}, "isotropic_a_MHz": {"HSE06": -38.2, "DD-PBE0": -36.6, "r²SCAN": -39.2, "PBEsol": -26.3, "PBEsol on the mesh": -24.3}, "axial_b_MHz": {"HSE06": 5.15, "DD-PBE0": 5.09, "r²SCAN": 4.55, "PBEsol": 4.45, "PBEsol on the mesh": 4.6}, "principal_values_in_HSE06_MHz": [-43.5, -43.2, -27.9], "axis_of_b_in_HSE06": "-0.17 -0.10 0.98", "quadrupole_coupling_eQVzz/h_MHz": {"HSE06": 14.9, "DD-PBE0": 14.3, "r²SCAN": 13.1, "PBEsol": 12.2, "PBEsol on the mesh": 12.8}, "η_in_HSE06": 0.44}, {"nucleus": "⁶⁹Ga", "count": 2, "place_Å": "-1.03 -2.71 0.33", "from_the_nearest_atom_with_the_most_spin_Å": 2.3, "neighbours": "3 N at 1.92 to 1.94 Å and 1 As at 2.30 Å", "spin_on_each_atom": {"HSE06": 0.018, "DD-PBE0": 0.018, "r²SCAN": 0.016, "PBEsol": 0.018, "PBEsol on the mesh": 0.018}, "spin_in_its_sphere_in_HSE06": {"s": -0.002, "p": 0.004, "d": 0.006}, "isotropic_a_MHz": {"HSE06": -33.0, "DD-PBE0": -31.3, "r²SCAN": -34.8, "PBEsol": -20.6, "PBEsol on the mesh": -20.2}, "axial_b_MHz": {"HSE06": 5.59, "DD-PBE0": 5.52, "r²SCAN": 4.99, "PBEsol": 4.93, "PBEsol on the mesh": 5.08}, "principal_values_in_HSE06_MHz": [-39.1, -38.0, -21.8], "axis_of_b_in_HSE06": "-0.15 0.90 -0.41", "quadrupole_coupling_eQVzz/h_MHz": {"HSE06": 10.5, "DD-PBE0": 9.99, "r²SCAN": 8.65, "PBEsol": 8.32, "PBEsol on the mesh": 8.68}, "η_in_HSE06": 0.68}, {"nucleus": "⁶⁹Ga", "count": 2, "place_Å": "3.72 0.31 0.22", "from_the_nearest_atom_with_the_most_spin_Å": 4.77, "neighbours": "4 N at 1.94 to 1.95 Å", "spin_on_each_atom": {"HSE06": 0.008, "DD-PBE0": 0.008, "r²SCAN": 0.009, "PBEsol": 0.01, "PBEsol on the mesh": 0.01}, "spin_in_its_sphere_in_HSE06": {"s": 0.002, "p": 0.006, "d": 0.003}, "isotropic_a_MHz": {"HSE06": 25.1, "DD-PBE0": 26.6, "r²SCAN": 27.5, "PBEsol": 33.8, "PBEsol on the mesh": 34.0}, "axial_b_MHz": {"HSE06": 5.02, "DD-PBE0": 5.21, "r²SCAN": 5.47, "PBEsol": 5.66, "PBEsol on the mesh": 5.77}, "principal_values_in_HSE06_MHz": [35.2, 20.5, 19.7], "axis_of_b_in_HSE06": "0.75 0.55 0.37", "quadrupole_coupling_eQVzz/h_MHz": {"HSE06": 3.2, "DD-PBE0": 3.16, "r²SCAN": 3.1, "PBEsol": 2.94, "PBEsol on the mesh": 2.91}, "η_in_HSE06": 0.97}, {"nucleus": "¹⁴N", "count": 2, "place_Å": "2.07 -0.53 -0.36", "from_the_nearest_atom_with_the_most_spin_Å": 2.99, "neighbours": "1 Be at 1.73 Å and 3 Ga at 1.95 to 1.97 Å", "spin_on_each_atom": {"HSE06": 0.072, "DD-PBE0": 0.073, "r²SCAN": 0.076, "PBEsol": 0.074, "PBEsol on the mesh": 0.074}, "spin_in_its_sphere_in_HSE06": {"s": 0.005, "p": 0.05}, "isotropic_a_MHz": {"HSE06": 12.0, "DD-PBE0": 11.3, "r²SCAN": 13.9, "PBEsol": 9.31, "PBEsol on the mesh": 9.54}, "core's_part_of_a_in_HSE06_MHz": -3.62, "axial_b_MHz": {"HSE06": 3.72, "DD-PBE0": 3.76, "r²SCAN": 3.91, "PBEsol": 3.67, "PBEsol on the mesh": 3.67}, "principal_values_in_HSE06_MHz": [19.4, 8.27, 8.26], "axis_of_b_in_HSE06": "1.00 0.08 0.03", "quadrupole_coupling_eQVzz/h_MHz": {"HSE06": -0.91, "DD-PBE0": -0.92, "r²SCAN": -0.96, "PBEsol": -0.97, "PBEsol on the mesh": -0.94}, "η_in_HSE06": 0.64}, {"nucleus": "¹⁴N", "count": 1, "place_Å": "0.57 0.33 2.08", "from_the_nearest_atom_with_the_most_spin_Å": 3.02, "neighbours": "1 Be at 1.73 Å and 3 Ga at 1.94 to 1.98 Å", "spin_on_each_atom": {"HSE06": 0.07, "DD-PBE0": 0.071, "r²SCAN": 0.074, "PBEsol": 0.072, "PBEsol on the mesh": 0.071}, "spin_in_its_sphere_in_HSE06": {"s": 0.004, "p": 0.049}, "isotropic_a_MHz": {"HSE06": 10.8, "DD-PBE0": 10.2, "r²SCAN": 12.7, "PBEsol": 8.21, "PBEsol on the mesh": 8.54}, "core's_part_of_a_in_HSE06_MHz": -3.57, "axial_b_MHz": {"HSE06": 3.69, "DD-PBE0": 3.73, "r²SCAN": 3.89, "PBEsol": 3.62, "PBEsol on the mesh": 3.56}, "principal_values_in_HSE06_MHz": [18.2, 7.18, 7.01], "axis_of_b_in_HSE06": "0.60 0.35 0.72", "quadrupole_coupling_eQVzz/h_MHz": {"HSE06": -0.83, "DD-PBE0": -0.85, "r²SCAN": -0.89, "PBEsol": -0.91, "PBEsol on the mesh": -0.91}, "η_in_HSE06": 0.9}, {"nucleus": "⁶⁹Ga", "count": 1, "place_Å": "-1.04 -0.60 2.74", "from_the_nearest_atom_with_the_most_spin_Å": 3.14, "neighbours": "4 N at 1.97 to 1.98 Å", "spin_on_each_atom": {"HSE06": -0.001, "DD-PBE0": -0.001, "r²SCAN": -0.001, "PBEsol": 0.0, "PBEsol on the mesh": 0.0}, "spin_in_its_sphere_in_HSE06": {"s": -0.001, "d": 0.001}, "isotropic_a_MHz": {"HSE06": -14.7, "DD-PBE0": -13.9, "r²SCAN": -13.9, "PBEsol": -11.0, "PBEsol on the mesh": -10.1}, "axial_b_MHz": {"HSE06": 0.92, "DD-PBE0": 1.02, "r²SCAN": 0.95, "PBEsol": 1.32, "PBEsol on the mesh": 1.29}, "principal_values_in_HSE06_MHz": [-15.9, -15.3, -12.8], "axis_of_b_in_HSE06": "0.86 0.50 -0.09", "quadrupole_coupling_eQVzz/h_MHz": {"HSE06": 7.38, "DD-PBE0": 7.22, "r²SCAN": 7.23, "PBEsol": 6.61, "PBEsol on the mesh": 6.7}, "η_in_HSE06": 0.09}], "agreement_between_methods": {"about": "Each is against HSE06. The overlap is 1 − Σ|s − s′|/Σ(|s| + |s′|) over all atoms, and is 1 where their spins are the same. The counts and the mean are over the shells above that have a principal value of 5 MHz or more in HSE06, and the mean is of the changes' sizes, in the principal value whose axis lies nearest to that of HSE06's largest.", "DD-PBE0": {"overlap_of_the_atoms'_spins": 0.98, "shells_with_the_same_sign_of_a": "7 of 7", "same_strongest_shell": true, "mean_change_in_the_largest_principal_value_percent": 4}, "r²SCAN": {"overlap_of_the_atoms'_spins": 0.95, "shells_with_the_same_sign_of_a": "7 of 7", "same_strongest_shell": true, "mean_change_in_the_largest_principal_value_percent": 7}, "PBEsol": {"overlap_of_the_atoms'_spins": 0.91, "shells_with_the_same_sign_of_a": "7 of 7", "same_strongest_shell": true, "mean_change_in_the_largest_principal_value_percent": 22}}, "host_crystal": {"space_group": "P6_3mc", "primitive_cell_Å": ["3.1839 0.0000 0.0000", "-1.5920 2.7574 0.0000", "0.0000 0.0000 5.1846"], "supercell_matrix": [[3, -1, 1], [-2, -3, 2], [1, -2, -2]], "nearest_image_Å": 12.6}, "run_times": ["a rough start in PBEsol or PBEsol+U, an HSE06 relaxation, and the couplings in HSE06 and then in the three other methods, and in PBEsol on a mesh, in VASP (156 atoms): 16,353 s on 32 vCPUs (AMD EPYC)."]}